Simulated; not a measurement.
{"formula": "Cu2CdSiSe2S2", "space_group": "C2", "property": "point defect", "of": {"defect": "F on S's site"}, "method": {"name": "DD-RSH-CAM supercell at one k-point, with the atoms held where r²SCAN left them after a search in PBEsol, and corrected for its size", "program": "VASP 6.6.1, with our DFT code for the band gap and the permittivities, and pydefect 0.10.1 for the correction", "known_error": "Seventeen donors' levels were 0.19 eV from measured ones on average, but the six deeper than 0.1 eV were 0.4 off and the worst 1.7."}, "notes": ["Charges from +1 to −1 were calculated, in a supercell of 48 atoms whose images lie 10.3 Å apart. There, at one mean-value k-point, away from Γ, VASP relaxed eleven defect structures with PBEsol, and then, with r²SCAN, the best at each charge that the defect held. A relaxation stops, often at its first step in the second functional, once it is predicted to gain under 4 meV more in the first or 8 meV in the second, and that gain is counted. One that runs out of steps may have up to 50 meV left. The size correction (after Kumagai and Oba) uses a static permittivity of 9.6 to 10.7 by axis.", "Only the nearest neighbours are listed, so longer bonds may be left out.", "The remaining notes are on the crystal's structure and ground state.", "r²SCAN puts Cu's and Ag's filled d levels too high, so such a compound's gap is typically 0.6 to 1.1 eV too narrow, and can close."], "caution": "Some of these results are doubtful; see the notes after them.", "structure": {"cell": {"a": 11.878, "b": 5.59, "c": 5.598, "beta": 117.18}, "sites": [["Cu", "4c", 0.2504, 0, 0.2791], ["Cd", "2a", 0, 0.4972, 0], ["Si", "2b", 0, 0.018, 0.5], ["Se", "4c", 0.1342, 0.7866, 0.8546], ["S", "4c", 0.1269, 0.2277, 0.4059]], "relaxed_in": "r²SCAN", "starting_structure": "a calculated one from the Open Quantum Materials Database"}, "values": {"host_band_gap_eV": 2.41, "stable_charges": [1, -1], "transition_levels": [{"charges": "+1/-1", "above_valence_band_eV": 2.18, "below_conduction_band_eV": 0.23}]}, "ground_state": {"method": "r²SCAN", "program": "our DFT code", "energy_above_hull_meV_per_atom": 12, "magnetic_order": "none"}, "notes_on_the_results": {"notes": ["VASP then ran DD-RSH-CAM on three of the defect's structures and on the perfect cell, with the atoms held. Those are the states that were stable in r²SCAN or might become so, and the hybrid hasn't tested any other charge. The valence-band top is the perfect cell's highest level, moved by r²SCAN's step from its k-point to the true top, and the gap of 2.4 eV is DD-RSH-CAM's by our DFT code. DD-RSH-CAM's share of exact exchange falls from 100% at short range to 13% at long range, which is the inverse of the crystal's electronic permittivity, and is half way between at 0.4 Å. In our tests DD-RSH-CAM gives Cu₂O its measured gap, but makes those of CuCl, CuBr and CuI 0.5 to 0.8 eV too wide.", "As the Fermi level rises through the gap, the defect's charge goes from +1 to −1. (+1/−1) lies 2.18 eV above the valence-band top and 0.23 eV below the conduction-band bottom. It takes more than one electron at once (negative U), and there the charge 0 lies 0.12 eV higher.", "Counting from the valence-band top, the study from r²SCAN's energies, in HSE06's gap of 1.9 eV, has (+1/−1) at 1.58 eV. That puts (+1/−1) 0.28 eV below HSE06's conduction-band bottom.", "At a charge of +1, it has 1 Si at 1.62 Å, where S had 1 Si at 2.16 Å, 2 Cu at 2.28 Å and 1 Cd at 2.56 Å (of which 2 Cu are now 3.38 to 3.47 Å away and 1 Cd is now 3.14 Å away), and lies 0.7 Å off the site, and 2 Cu atoms have moved 0.7 to 0.8 Å away from the defect's site. At a charge of −1, it has 2 Cu at 2.13 Å and 1 Cd at 2.29 Å, where S had 1 Si at 2.16 Å, 2 Cu at 2.28 Å and 1 Cd at 2.56 Å (of which 1 Si is now 3.06 Å away), and lies 1.0 Å off the site, and one Cd atom has moved 0.9 Å towards the defect's site.", "At a charge of 0, DD-RSH-CAM leaves a force of 0.8 eV/Å, net of any in the perfect cell, on an atom of a localised state that misses being stable by 0.12 eV, so that state might gain up to some tenths of an eV by relaxing."]}, "run_times": {"this_property": ["Our DFT code, r²SCAN DFPT permittivity and Born charges with their ground state (8 atoms, 128 k-points, 726-point k-mesh for the density and further k-points of its own for the field's response): 2.1 min on 16 vCPUs (AMD EPYC).", "Our DFT code, RPA@r²SCAN dielectric matrix at one q-point with its ground state (8 atoms, 4 k-points, 690 empty bands, 150 eV screening cutoff): 13 s on 16 vCPUs (AMD EPYC).", "Our DFT code, DD-RSH-CAM single point (8 atoms, 5×5×5 k-mesh): 2.2 min on 16 vCPUs (AMD EPYC).", "Our DFT code, DD-RSH-CAM's screened stand-in single point with band energies (8 atoms, 5×5×5 k-mesh, bands at 2 k-points): 2.9 min on 16 vCPUs (AMD EPYC).", "Our DFT code, r²SCAN single point (8 atoms, 60 k-points): 9 s on 4 vCPUs (Intel Xeon 6975P-C).", "Our DFT code, HSE06 single point with band energies (8 atoms, 5×5×5 k-mesh, bands at 2 k-points): 2.1 min on 16 vCPUs (AMD EPYC).", "Our DFT code, r²SCAN single point with band energies (8 atoms, 128 k-points, bands at 4 k-points): 16 s on 4 vCPUs (AMD EPYC).", "Our DFT code, r²SCAN DFPT Γ-point phonons, permittivity and Born charges with their ground state (8 atoms, 128 k-points, 363-point k-mesh for the density and further k-points of its own for the field's response): 6.0 min on 4 vCPUs (Intel Xeon 6975P-C).", "pydefect, finite-size charge corrections, 12 runs: 1 to 4 s each on 4 vCPUs, summing to 37 s.", "Its runs, timed or not, include those on the perfect crystal, and the semilocal search for the defect's structures."]}}